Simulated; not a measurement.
{"formula": "La8AgAl2", "space_group": "Immm", "property": "electric field gradients and quadrupole couplings", "method": {"name": "r²SCAN", "program": "dft", "known_error": "In our tests on 74 crystals, 83 quadrupole couplings of various elements lay typically 10% from the measured ones, and within 25% four times in five, though small ones can be far off."}, "notes": ["The gradients are for atoms at rest. Vzz is the tensor's principal value of largest size. A coupling is the size of eQVzz/h, for the isotope's tabulated quadrupole moment Q (Stone, IAEA, INDC(NDS)-0833, 2021). A site's number counts its element's sites in the structure's order.", "At La1, La2, La3 and Ag, a coarser mesh of k-points may change the gradient by up to a quarter, or by 0.04 × 10²¹ V/m² where it is small."], "structure": {"cell": {"a": 5.158, "b": 9.04, "c": 14.784}, "sites": [["La", "4g", 0, 0.339, 0], ["La", "4i", 0, 0, 0.1431], ["La", "8l", 0, 0.218, 0.3468], ["Ag", "2b", 0, 0.5, 0.5], ["Al", "4j", 0.5, 0, 0.2977]], "relaxed_in": "r²SCAN", "starting_structure": "a calculated one from the Alexandria database"}, "values": {"sites": {"La1": {"Vzz_1e21_V_per_m2": -8.72, "asymmetry": 0.33, "isotope": "139La", "quadrupole_coupling_size_MHz": 43.5, "highest_NQR_line_MHz": 9.21}, "La2": {"Vzz_1e21_V_per_m2": 17.6, "asymmetry": 0.2, "isotope": "139La", "quadrupole_coupling_size_MHz": 87.8, "highest_NQR_line_MHz": 18.7}, "La3": {"Vzz_1e21_V_per_m2": -6.72, "asymmetry": 0.37, "isotope": "139La", "quadrupole_coupling_size_MHz": 33.5, "highest_NQR_line_MHz": 7.08}, "Ag": {"Vzz_1e21_V_per_m2": -3.98, "asymmetry": 0.8}, "Al": {"Vzz_1e21_V_per_m2": 1.21, "asymmetry": 0.24, "Vzz_axis": "along b", "isotope": "27Al", "quadrupole_coupling_size_MHz": 4.29, "highest_NQR_line_MHz": 1.27}}}, "ground_state": {"method": "r²SCAN", "program": "dft", "energy_above_hull_meV_per_atom": 83, "magnetic_order": "none"}, "notes_on_the_results": {"notes": ["By Löwdin's projections, Al's p orbital along the axis of Vzz holds 0.71 electrons, and the two across it 0.77 each on average. These counts move charge from anions to cations, so they compare only between sites with like neighbours, and to about 0.03 electron. In our tests an imbalance of under 0.2 electron followed the gradient poorly."]}, "run_times": {"this_property": ["r²SCAN single point with electric field gradients, 2 runs (11 atoms): 7 s (300 k-points) and 27 s (540 k-points) on 16 vCPUs.", "r²SCAN single point (11 atoms, 300 k-points): 23 s on 16 vCPUs (Intel Xeon).", "Together these used 15 vCPU-minutes."]}}